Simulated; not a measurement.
{"formula": "V2AlC", "space_group": "P6_3/mmc", "property": "the elastic constants, and the bulk, shear and Young's moduli, in a hybrid", "method": {"name": "small strains in a hybrid, starting from the crystal as relaxed in B3LYP", "program": "dft", "run_in": "B3LYP", "as_run": ["The DFT code strained the relaxed crystal in B3LYP. Its stresses are corrected for a coarse k-mesh by runs of r²SCAN. r²SCAN has next to no gap there, so that correction is rough. With unscreened exchange a metal's shear constants may be further off."], "in_general": "The crystal is strained slightly along each independent direction, in the hybrid that relaxed it and its own magnetic order. Each cell's atoms are relaxed on a coarse k-mesh, and r²SCAN's change of stress on a fine one corrects for that, except in a magnetic or correlated insulator, or where a strain nearly closes r²SCAN's gap. The moduli are Hill's means at 0 K. The DFT code relaxes the crystal and each strained cell's atoms, and gives the stresses. Our own scripts combine them and fit the constants.", "caveats": ["Those differ slightly, which adds to the error of any difference between the runs, and can by itself fail a check."]}, "caution": "Some of these results are doubtful; see the notes after them.", "values": {"bulk_modulus_in_GPa": 180, "shear_modulus_in_GPa": 133, "Young's_modulus_in_GPa": 320}, "structure": {"cell": {"a": 2.914, "c": 12.999}, "sites": [["V", "4f", "1/3", "2/3", 0.585], ["Al", "2c", "1/3", "2/3", 0.25], ["C", "2a", 0, 0, 0]], "relaxed_in": "B3LYP", "starting_structure": "a calculated one from the Materials Project"}, "notes_on_the_results": {"notes": ["The DFT code strained the relaxed crystal in B3LYP. Its stresses are corrected for a coarse k-mesh by runs of r²SCAN. r²SCAN has next to no gap there, so that correction is rough. With unscreened exchange a metal's shear constants may be further off.", "Elastic constants in GPa (atoms relaxed under strains of about 2%, x along a and y in the plane of a and b): C₁₁ = 349, C₁₂ = 67.5, C₁₃ = 118, C₃₃ = 321, C₄₄ = 147.", "A polycrystal, by Hill's mean: bulk modulus 180 GPa, shear modulus 133 GPa, Young's modulus 320 GPa, Poisson's ratio 0.20.", "With 300 k-points on the coarse mesh in place of 162, the bulk and shear moduli are 180 and 131 GPa, and single strains' stiffnesses move by up to 2%.", "Held at the hybrid's lattice and not its own, and with its atoms relaxed, r²SCAN gives a bulk modulus of 177 GPa and a shear modulus of 136 GPa."], "on_the_method": {"caveats": ["With 300 k-points on the coarse mesh in place of 162, the bulk and shear moduli are 180 and 131 GPa, and single strains' stiffnesses move by up to 2%."]}}, "run_times": {"this_calculation": ["r²SCAN relaxation in a fixed cell for the elastic constants, 5 runs (8 atoms, 3,174 k-points): from 12 s (3 steps) to 91 s (5 steps) on 16 vCPUs, summing to 3.0 min.", "B3LYP relaxation in a fixed cell for the elastic constants, 4 runs (8 atoms, 162 k-points): from 49 s (4 steps) to 92 s (5 steps) on 16 vCPUs, summing to 4.8 min.", "r²SCAN single point for the elastic constants, 8 runs (8 atoms): from 6 s to 11 s (both of those: 300 k-points) on 4 vCPUs (Intel Xeon), summing to 70 s.", "r²SCAN single point for the elastic constants, 2 runs (8 atoms, 3,174 k-points): 21 to 22 s each on 4 vCPUs (Intel Xeon).", "r²SCAN single point for the elastic constants, 2 runs (8 atoms, 3,174 k-points): 14 to 22 s each on 16 vCPUs (AMD EPYC).", "B3LYP single point for the elastic constants, 4 runs (8 atoms, 300 k-points): 33 s to 3.0 min each on 16 vCPUs (AMD EPYC), summing to 6.0 min.", "Together these used 4.0 vCPU-hours."]}}